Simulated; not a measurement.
{"formula": "Cs2PdC2", "space_group": "P-3m1", "property": "electronic permittivity and Born charges", "method": {"name": "HSE06 perturbation theory, with the ions held, on the structure from r²SCAN", "program": "dft", "known_error": "In our tests of HSE06 on 19 crystals without moments, the electronic permittivity was typically 2% from the measured one, and at worst 35% too low."}, "notes": ["The indices and the reflectance, at normal incidence, hold well below the gap and above the vibrations, and the polarisability is by Clausius and Mossotti's relation. A single permittivity is a mean over directions, and the single index and the reflectance follow from the mean electronic permittivity. The principal indices are listed lowest first, and the birefringence is their spread.", "Tensors have x along a and y in the plane of a and b, and a Born tensor is that of the atom at its site's listed position, with a row for each direction of the field.", "The structure's stability wasn't tested in HSE06.", "The remaining notes are on the crystal's structure and ground state.", "In an intermetallic compound, boride, carbide or silicide of a transition metal, the gap in r²SCAN can be too wide as well as too narrow."], "values": {"electronic_permittivity": 4.27, "refractive_index": 2.07, "principal_refractive_indices": [1.889, 1.889, 2.385], "birefringence": 0.496, "reflectance_below_the_gap": 0.121, "electronic_polarisability_Å3_per_formula_unit": 18.4, "electronic_permittivity_tensor": [[3.57, 0, 0], [0, 3.57, 0], [0, 0, 5.69]], "born_charges_e": [{"site": "Cs", "mean": 1.23, "tensor": [[1.34, 0, 0], [0, 1.34, 0], [0, 0, 0.99]]}, {"site": "Pd", "mean": -1.38, "tensor": [[-0.98, 0, 0], [0, -0.98, 0], [0, 0, -2.18]]}, {"site": "C", "mean": -0.54, "tensor": [[-0.85, 0, 0], [0, -0.85, 0], [0, 0, 0.1]]}]}, "structure": {"cell": {"a": 5.678, "c": 5.279}, "sites": [["Cs", "2d", "1/3", "2/3", 0.2758], ["Pd", "1a", 0, 0, 0], ["C", "2c", 0, 0, 0.3804]], "relaxed_in": "r²SCAN", "starting_structure": "a measured one from the Crystallography Open Database"}, "ground_state": {"method": "r²SCAN", "program": "dft", "energy_above_hull_meV_per_atom": 0, "magnetic_order": "none"}, "run_times": {"this_property": ["HSE06 single point (5 atoms, 36 k-points): 5 s on 16 vCPUs (AMD EPYC).", "HSE06 DFPT permittivity and Born charges with their ground state (5 atoms, 36 k-points, 8×8×8 k-mesh for the field's response in a reduced basis, 800-point k-mesh for the sum of the electric susceptibility, 3×3×3 k-mesh for the exact exchange in that response): 4.6 min on 16 vCPUs (AMD EPYC).", "Together these used 74 vCPU-minutes."]}}